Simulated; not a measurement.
{"defect": "a dangling bond on Si, backed by three O", "passivant": "O", "place": "3.6 Å into the amorphous SiO₂ from interface 2, strained Si₀.₇₅Ge₀.₂₅(001) under SiO₂", "stack": "SiO₂ on strained Si₀.₇₅Ge₀.₂₅(001)", "series": ["one dangling bond's passivants (at H113, a dangling bond on Si, backed by three O) in a stack of SiO₂ on strained Si₀.₇₅Ge₀.₂₅(001), by the passivant", "O on the dangling bonds in a stack of SiO₂ on strained Si₀.₇₅Ge₀.₂₅(001)", "O, at the dangling bond that H113 leaves in a stack of SiO₂ on Si(001) (model 3), and in stacks of the same bonding, by the channel's share of Ge"], "model": "The clean cell has 208 atoms and is 10.9 × 10.9 Å in the plane. It repeats 18 Å of Si₀.₇₅Ge₀.₂₅ and 12 Å of amorphous SiO₂, with no vacuum. In the plane the Si₀.₇₅Ge₀.₂₅ has r²SCAN's lattice constant of Si (a = 5.444 Å). The alloy is ordered, but its atoms that bond to the film's anions are all Si, and so are those that bear H. Its band edges are those of a 16-atom cell of another order, which in r²SCAN lay within 0.06 eV (about 10% of the gap) of the mean of six random 64-atom ones. The film is one small, fully bonded network of about 2.2 g/cm³, which stands in for the glass. The channel's atoms with one, two and three bonds to O number 2, 5 and 2 at interface 1, and 2, 5 and 0 at interface 2. The cell has the bonds of a model of SiO₂ on Si(001). That is one of 48 networks that were annealed by switching bonds under a model of springs, with six H atoms on chosen sorts of site. The learned potential PET-MAD relaxed the lowest, and r²SCAN chose among eight for a low energy, a clean gap, a small field in the channel and a usual density. The cell was aged until 47 anneals and pushes with PET-MAD proposed nothing that r²SCAN put 0.01 eV lower. r²SCAN then relaxed its atoms and its period. A real interface has many local structures, and this is only one. The disorder of so small a cell leaves a built-in field of about 0.5 V/nm in the film, in HSE06, which shifts its levels with depth. The alloy's order has two planes of pure Si and two of half Ge in turn, which a trend with depth will follow. The three planes beside interface 2 have no Ge.", "method": "Plane-wave PAW DFT in our DFT code, with waves that fade out about a cutoff of 510 eV and end at 561, the one k-point (¼, ¼, ¼) and 0.01 eV of Gaussian smearing. The meta-GGA r²SCAN and the screened hybrid HSE06 each relaxed all the atoms, at a fixed lattice. The learned potential PET-MAD, which knows no charge, relaxed 12 starts of the bare defect and 38 with the passivant, and proposed their forms. Rough neutral single points, and then the relaxed states' orbitals, suggested which charges could be stable with the Fermi level between about -1.6 and 2.5 eV on HSE06's scale below. No charge past ±4 was tried, nor past ±2 in a cell that differs from the clean one only by an O atom or an added H. r²SCAN relaxed the likeliest forms, and any that were built by rule, with the charge +1, 0 or −1 when bare and +1, 0 or −1 with the passivant. In each charge that the passivated one held, it also relaxed any new form among the lowest two that another learned potential found from those forms and 32 or more distortions. For the passivated defect that search had two rounds, whose starts and forms are counted together, repeats included. The second had more and other distortions, and handed up to twice as many forms to r²SCAN. HSE06 relaxed the lowest of them, and further starts. Each charge's lowest state was then solved again with a free spin and a search for lower electronic states. A charge counts only if it stays at the defect, and its periodic images are removed by this study's own solution of Komsa and Pasquarello's model for layered dielectrics. The single points are only of the charges that HSE06 holds. So small a cell can't show a shallow level. A layer's band edges are calculated apart, in the same functional on a k-mesh, and lined up by the potential at its inner atoms. They are the bulk material's, and lack a thin layer's confinement, though a monolayer's are those of the lone sheet. A crystal's have r²SCAN's shift from spin–orbit coupling, which nothing else has, and a glass's lie in the tails of its bands. No energy has vibrations or temperature.", "known_errors": "Against 10 measured activation energies of H₂'s reaction with dangling bonds and of the H's loss, with zero-point terms, HSE06 was 0.35 eV off on average (16% of their size). That missed our marks, but beat predicting no change between like cases. The others' mean misses were: HISS 0.36 eV (17%), r²SCAN 0.39 eV (18%). At the Si and Ge of a channel, its barriers counted from H₂ in the gas were on average 0.33 eV too low (21%), and its energies to free an H atom 0.48 eV too high (18%). Some of the measured barriers count from H₂ dissolved in the oxide, which could move that first error by 0.1 eV (6%) either way. Those are all in Si, SiGe, SiC or SiO₂, and no other material's, passivant's or step's energy was checked. r²SCAN's anharmonic X–H stretches were on average 2.6% from 12 measured ones, some of them on free surfaces. That failed our check, as it did no better between like cases than predicting no change. Against 10 measured levels of dangling bonds at Si and SiC under SiO₂, HSE06 was 0.58 eV off on average (28% of the gap). That failed our check, as it did no better between like cases than predicting no change. On Si its +1/0 levels were on average 0.31 eV too low (28%), and its 0/−1 levels 0.13 eV too high (12%). On SiC those of a C adatom over a second-layer C, which may not be the measured centre, were 2.01 eV too high (62%). Against 46 measured levels of main-group defects in bulk crystals, placed in the middle of such stacks' channels, HSE06 gave a value for 43, and was 0.13 eV off on average (7% of the gap). That missed our marks, but beat predicting no change between like cases. Against 24 measured levels of transition metals placed likewise, HSE06 was 0.18 eV off on average (13% of the gap). That passed our check. Against 9 measured levels in insulators, which are less surely assigned, HSE06 gave a value for 7, and was 0.54 eV off on average (8% of the insulator's calculated gap), mostly too low. That missed our marks, but beat predicting no change between like cases. Against 36 measured valence offsets at insulators, HSE06 was 0.73 eV off on average (36% of their size), mostly too low. That missed our marks, but beat predicting no change between like cases. HSE06's isotropic hyperfine couplings were a median of 22% from 9 measured ones. That missed our marks, but beat predicting no change between like cases. A 4×4 k-mesh moved r²SCAN's formation energies of seven defects by up to 0.03 eV (about 1%) in a stack on Si that is 12 Å wide, and a Si vacancy's by 0.18 eV (about 5%) in one of 11 Å. The search for forms had one round unless the method says two, and it can miss a lower one, above all in a glass. After one round, a harder search put some charge over 0.1 eV lower in r²SCAN in 18 of 70 random defects, by 0.55 eV on average (19% of those formation energies) and up to 1.3. After two, a third round did so in 8 of 50 others, by 0.47 eV on average (23% of those formation energies) and up to 1.0. A state with fewer than two unpaired electrons had our DFT code's light search for lower electronic states, and its standard one lowered none of 180 such states. In 139 defects, VASP's r²SCAN levels on the same structures differed by 0.02 eV on average (0.8% of the first layer's HSE06 gap). In 73 cases drawn at random, a wider search from another seed found a passivated form over 0.1 eV lower in r²SCAN for 21, by up to 3.44 eV (74% of its binding energy). In 69 cases, VASP's r²SCAN binding energy on the same structures differed by 0.03 eV on average (0.5%).", "notes": ["The stack was built round an H atom at this site, so a larger passivant may have less room than one that was there as the insulator grew.", "In each charge the search preferred forms in which the passivant stays as a cap on that atom. One with other bonds can be lower.", "In HSE06 the passivant isn't only a cap, as it also bonds to other atoms: in charge −1, Si121. Such a charge's energies aren't those of one bond.", "Bare: In r²SCAN the search found a lower electronic state for charge −1, whose energy is given without a relaxation of its own.", "Bare: In charge 0 the atoms ended in different forms in HSE06 and r²SCAN, so part of their difference is one of structure.", "Bare: The defect may have further levels in its own layer's wider gap, since a charge whose orbital lies in the bands of Si₀.₇₅Ge₀.₂₅ can't be kept on it here.", "Bare: At a level outside the gap of Si₀.₇₅Ge₀.₂₅, one of the two charges would in time give its carrier to those bands. It stays at the defect here, since this thin cell's gap is wider or its own atoms hold it.", "With the passivant: Other charges were tried only in r²SCAN, which gave none that HSE06 took up. This cell can't show a shallow level.", "With the passivant: The defect may have further levels in its own layer's wider gap, since a charge whose orbital lies in the bands of Si₀.₇₅Ge₀.₂₅ can't be kept on it here."], "conventions": "Edges, levels and orbitals count from each functional's own valence edge of Si₀.₇₅Ge₀.₂₅, where that layer comes nearest to the bare defect. A built-in field makes that edge vary with depth, which moves any energy that changes the charge. A binding energy is what it takes to remove the passivant, and a reaction energy is negative where passivation gives energy off. An energy at an edge or at mid-gap has the Fermi level there in Si₀.₇₅Ge₀.₂₅, and each defect in its lowest held charge. Atoms keep their numbers in the clean stack, added ones follow those, and z runs across the layers. Each near atom is at its periodic image nearest the defect, so a bond may cross the cell's edge. An IAO charge is an atom's charge in our DFT code's intrinsic atomic orbitals.", "band_edges_eV": {"HSE06": {"Si₀.₇₅Ge₀.₂₅": {"valence": 0.0, "conduction": 0.91}, "amorphous SiO₂": {"valence": -4.18, "conduction": 3.29}}, "HISS": {"Si₀.₇₅Ge₀.₂₅": {"valence": 0.0, "conduction": 1.17}, "amorphous SiO₂": {"valence": -4.69, "conduction": 3.85}}, "TASK": {"Si₀.₇₅Ge₀.₂₅": {"valence": 0.0, "conduction": 0.84}, "amorphous SiO₂": {"valence": -3.93, "conduction": 4.56}}, "r²SCAN": {"Si₀.₇₅Ge₀.₂₅": {"valence": 0.0, "conduction": 0.57}, "amorphous SiO₂": {"valence": -3.56, "conduction": 2.8}}, "G₀W₀ from HSE06, in the bulk crystal, on HSE06's scale, with no like correction to the defect's levels": {"known_error": "G₀W₀'s edges aren't shown to be better than the hybrids'. It has no vertex terms or vibrations, its gap of Si is 1.41 eV, or 26% over the 1.12 measured at room temperature, and a start from r²SCAN made seven crystals' gaps 6 to 15% narrower.", "Si₀.₇₅Ge₀.₂₅": {"valence": -0.55, "conduction": 0.63}}}, "binding_energy_eV": {"against a free O atom": {"with both in charge −1": {"HSE06": 7.09, "HISS": 7.21, "r²SCAN": 7.21}, "at the valence edge": {"HSE06": 5.49, "HISS": 5.21, "r²SCAN": 5.97}, "at mid-gap": {"HSE06": 5.95, "HISS": 5.81, "r²SCAN": 6.26}, "at the conduction edge": {"HSE06": 6.41, "HISS": 6.39, "r²SCAN": 6.54}}}, "reaction_energy_at_mid-gap_eV": {"exchanging atoms with O₂ molecules": {"HSE06": -3.23, "HISS": -3.28, "r²SCAN": -3.43}, "from H₂O, giving off H₂": {"HSE06": -0.62, "HISS": -0.52, "r²SCAN": -0.95}}, "effect on the gap of Si₀.₇₅Ge₀.₂₅": {"bare, it is neutral across the gap; with the passivant, it has the charge −1 across the gap, as a fixed charge or an ionised acceptor": ["HSE06", "r²SCAN"], "bare, it has a deep level in the gap; with the passivant, it has the charge −1 across the gap, as a fixed charge or an ionised acceptor": ["HISS"]}, "lowest_held_charges_as_the_Fermi_level_rises_through_that_gap": {"bare": {"HSE06": ["0"], "HISS": ["+1", "0"], "TASK": ["0"], "r²SCAN": ["0"]}, "passivated": {"HSE06": ["−1"], "HISS": ["−1"], "r²SCAN": ["−1"]}}, "charge_transition_levels_eV": {"bare": {"+1/0": {"HSE06": -0.17, "HISS": 0.01, "TASK": -0.55, "r²SCAN": -0.5}}, "passivated": "No deep level was found."}, "agreement_of_the_functionals": {"spread_of_the_binding_energy_at_mid-gap": "0.45 eV, or 8% of HSE06's binding energy", "all_give_the_reaction_with_the_elements_one_sign": true, "all_give_one_effect_on_the_gap": false}, "bare_at_mid-gap_in_HSE06": [{"charge": "0", "net_spin_moment_mu_B": 1, "atoms": [{"atom": "Si112", "bonds_angstrom": {"O195": 1.62, "O199": 1.626, "O151": 1.645}, "bond_angles_degrees": [105.6, 109.5, 112.3], "iao_charge": 1.4, "iao_charge_in_the_clean_stack": 1.59}], "largest_move_of_a_host_atom_angstrom": {"within 5 Å": 0.03, "beyond": 0.02}, "hirshfeld_spins": {"Si112": 0.7}, "hyperfine_couplings_MHz": [{"atom": "Si112", "isotope": "Si-29", "isotropic": -1169.2, "principal_values": [-1281.8, -1113.0, -1112.7]}, {"atom": "O199", "isotope": "O-17", "isotropic": -85.6, "principal_values": [-107.8, -75.2, -73.7]}, {"atom": "O195", "isotope": "O-17", "isotropic": -77.5, "principal_values": [-96.7, -68.5, -67.4]}, {"atom": "O151", "isotope": "O-17", "isotropic": -61.4, "principal_values": [-86.2, -49.5, -48.4]}], "localised_orbitals": [{"eV": -1.12, "spin": "up", "filling": 1.0, "share_on_the_near_atoms": 0.53, "largest_shares": {"Si112": 0.35, "O151": 0.06}}, {"eV": -1.08, "spin": "up", "filling": 1.0, "share_on_the_near_atoms": 0.4, "largest_shares": {"Si112": 0.26, "O151": 0.04, "O199": 0.04}}], "included_correction_for_periodic_images_eV": 0.0}], "passivated_in_HSE06": [{"charge": "−1", "net_spin_moment_mu_B": 0, "atoms": [{"atom": "O209", "bonds_angstrom": {"Si112": 1.625, "Si121": 1.717}, "bond_angles_degrees": [95.3], "iao_charge": -0.94}, {"atom": "Si112", "bonds_angstrom": {"O195": 1.604, "O209": 1.625, "O199": 1.642, "O151": 1.646}, "bond_angles_degrees": [92.1, 106.4, 112.1, 113.3, 114.1, 118.7], "iao_charge": 1.78, "iao_charge_in_the_clean_stack": 1.59}], "new_bonds_angstrom": {"Si112–O209": 1.63, "Si121–O209": 1.72}, "largest_move_of_a_host_atom_angstrom": {"within 5 Å": 1.43, "beyond": 0.13}, "included_correction_for_periodic_images_eV": 0.15, "near_atoms_angstrom": {"O209": [0.02, 0.3, -0.76], "Si112": [-0.02, -0.3, 0.76], "O195": [-0.89, -1.56, 0.3], "Si121": [-0.94, -0.95, -1.44], "O199": [-0.67, 0.76, 1.82], "O151": [1.46, -0.71, 1.35], "O145": [-0.92, -0.08, -2.92], "O147": [-0.28, -2.34, -2.09], "O176": [-2.59, -1.12, -1.47], "Si130": [2.78, -1.42, 0.75], "O164": [2.37, -2.53, -0.35], "Si129": [-1.57, 1.62, 2.83], "O143": [3.69, -0.24, 0.1], "O160": [-0.33, -2.37, 3.62], "O185": [-2.7, 0.66, 3.52], "Si134": [-1.67, 0.29, -4.24], "O146": [-2.52, -3.11, 2.2], "Si139": [-1.15, -3.57, 2.91], "O205": [1.65, -0.75, 4.52]}}], "higher_forms_with_the_passivant": {"charge −1": {"HSE06": [{"eV_higher": 0.12, "net_spin_moment_mu_B": 0, "new_bonds_angstrom": {"Si112–O209": 1.53}}], "r²SCAN": [{"eV_higher": 0.12, "net_spin_moment_mu_B": 0, "new_bonds_angstrom": {"Si112–O209": 1.53}}, {"eV_higher": 0.15, "net_spin_moment_mu_B": 0, "new_bonds_angstrom": {"Si112–O209": 1.62, "Si129–O209": 1.82}}, {"eV_higher": 0.6, "net_spin_moment_mu_B": 0, "new_bonds_angstrom": {"Si112–O209": 1.6, "Si130–O209": 1.83}}]}}, "charges_tried_and_not_held_with_the_passivant": {"r²SCAN": {"+1": "a hole lay in the stack's own filled states, wholly or in part", "0": "a hole lay in the stack's own filled states, wholly or in part"}}, "run_times": ["r²SCAN relaxation in our DFT code, 8 runs (207 to 208 atoms): 37 to 282 s each on 16 vCPUs (AMD EPYC).", "search of the defect's forms with the learned potential PET-MAD, 3 runs (207 to 208 atoms): 199 to 308 s each on 16 vCPUs (AMD EPYC).", "r²SCAN single point with a search for lower states in our DFT code, 4 runs (207 to 208 atoms): 97 to 563 s each on 16 vCPUs (AMD EPYC).", "r²SCAN rough single points on the proposed forms in our DFT code, 4 runs (207 to 208 atoms): 17 to 130 s each on 16 vCPUs (AMD EPYC, AMD EPYC 9755, Intel Xeon 6975P-C).", "HSE06 relaxation in our DFT code, 4 runs (207 to 208 atoms): 168 to 451 s each on 16 vCPUs (AMD EPYC).", "HSE06 single point with a search for lower states in our DFT code, 2 runs (208 atoms): 34 s each on one H100.", "HSE06 relaxation in our DFT code (207 atoms): 29 s on one H200.", "HSE06 single point with a search for lower states in our DFT code, 3 runs (207 atoms): 29 to 36 s each on one H200.", "HISS single point with a search for lower states in our DFT code, 4 runs (207 to 208 atoms): 42 to 62 s each on one H200.", "TASK single point with a search for lower states in our DFT code, 4 runs (207 to 208 atoms): 91 to 146 s each on 16 vCPUs (AMD EPYC).", "r²SCAN relaxation in our DFT code, 9 runs (208 atoms): 11 to 27 s each on one H100.", "relaxations with a learned potential, and not DFT, 2 runs (208 atoms): 7 to 17 s each on one shared H100.", "r²SCAN single point with a search for lower states in our DFT code, 2 runs (208 atoms): 10 to 12 s each on one H100.", "HSE06 relaxation in our DFT code, 2 runs (208 atoms): 15 to 18 s each on one H100.", "HISS single point with a search for lower states in our DFT code (208 atoms): 43 s on one H100."]}